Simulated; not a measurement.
{"formula": "Ca6P3O", "space_group": "Cmc2_1", "property": "magnetic ground state among collinear orders", "method": {"name": "r²SCAN+rVV10", "program": "dft", "known_error": "On metals with no moment on V to Ni or in an f shell in our tests, it told rightly whether a magnet has a net moment or is an antiferromagnet in 4 of 7, gave moments to 7 of 18 that have no magnetic order, and made weak magnets' moments several times too large. Its competing phases and elements may have used any of our builds. Put on one zero, their energies agreed within 0.13 meV per atom in nine of ten, but about one magnetic run in fifty ended in another state."}, "notes": ["The moments are spins alone, and a site's is that within a sphere whose radius is about 0.4 of its atom's shortest bond.", "A label such as Ca4 counts that element's sites, in the structure's order.", "The polarisation is averaged over about 0.1 eV."], "caution": "Some of these results are doubtful; see the notes after them.", "structure": {"cell": {"a": 11.118, "b": 13.734, "c": 6.687}, "sites": [["Ca", "4a", 0, 0.0413, 0], ["Ca", "4a", 0, 0.2174, 0.4853], ["Ca", "8b", 0.1485, 0.2616, 1.0004], ["Ca", "8b", 0.1561, 0.4812, 0.4696], ["P", "4a", 0, 0.3844, 0.7511], ["P", "8b", 0.1828, 0.1067, 0.6972], ["O", "4a", 0, 0.1822, 0.1586]], "relaxed_in": "r²SCAN+rVV10", "starting_structure": "a calculated one from the Alexandria database"}, "values": {"magnetic_order": "ferromagnetic", "kind_of_order_is_decided_in_this_method": false, "net_moment_μB_per_formula_unit": 0.76, "magnetisation_T": 0.035, "site_moments_μB": {"Ca4": 0.04}, "spin_polarisation_at_fermi_level_percent": 28, "list_of_orders": [{"order": "parallel spins", "energy_meV_per_magnetic_atom": 0}, {"order": "no moments", "energy_meV_per_magnetic_atom": 16.2}]}, "ground_state": {"method": "r²SCAN+rVV10", "program": "dft", "energy_above_hull_meV_per_atom": 115}, "notes_on_the_results": {"notes": ["By their coarse meshes of k-points, the list's energies can be several meV off.", "The magnetic order is undecided, since a rougher run with opposed spins, which are slight within the atomic spheres, ended near or below parallel spins and wasn't followed up. The values are for the lowest of the other states. DFT often gives a metal weak moments that the real one lacks, so this one's may not be real.", "No state is clearly lower than this one, of those found from seven collinear starts. The list's distances and energies, per magnetic atom, are from rougher runs with fewer k-points, on the structure relaxed from parallel spins. With the two compared states relaxed and with the full k-points, the best other state lies 10.3 meV per magnetic atom higher. Most of the moment lies outside the spheres of the atoms that count as magnetic, so these energies aren't couplings between those atoms' spins. One rougher run, whose opposed spins are slight within the atomic spheres, ended 1.6 meV per magnetic atom below parallel spins, and isn't counted among the other states. So parallel spins may lead by less or not at all. The atoms that count as magnetic here are 1/3 of the Ca."]}}